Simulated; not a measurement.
{"formula": "PdAu4Sn", "space_group": "C2/m", "property": "orbital make-up of the electronic states", "method": {"name": "r²SCAN, with Löwdin's projections of the states", "program": "our DFT code", "known_error": "In our tests on 61 crystals, our DFT code and VASP agreed within 0.05 eV on a centre and 1 point on a share nine times in ten, but another choice of orbitals often changes a share by 10 to 60% of itself, and typically moves a centre by 0.1 eV, or by 0.3 for an early metal's d and 0.7 for a metal's p."}, "notes": ["Our DFT code projects the states on free atoms' orbitals, made orthogonal by Löwdin's method, and our own script averages over energy, so counts and shares are approximate.", "A shell's centre is the mean energy of the middle 80% of its filled states, over all its element's atoms, and its marks are the means around their 10% and 90% points. Its count includes its share of the bonds, so a formally empty shell has one too.", "Energies are from the Fermi level, and states are counted down to −12 eV, or −17 for Sn 5s and Sn 5p. A shell may have gaps between its marks, so its centre is a mean and needn't be a level. Weight in a distant band can pull a mark far out, and the centre too.", "Densities of states are of both spins, and are converged to about 5%, except beside narrow peaks and in dips. Those at the Fermi level are averaged over about 0.1 eV, so beside a steep edge they take in its tail.", "The rest of the states lies in shells that aren't named, such as most elements' outer s, or in no orbital, as between the atoms. Most metals' empty p shells aren't projected on, so their neighbours' counts and shares take in part of that weight.", "These states are calculated without spin–orbit coupling, which would split Au 5d and Sn 5p."], "values": {"filled_shells": {"Pd 4d": {"electrons_per_atom": 9.4, "centre_eV": -2.6, "lower_mark_eV": -5.0, "upper_mark_eV": -1.4}, "Au 5d": {"electrons_per_atom": 9.7, "centre_eV": -4.62, "lower_mark_eV": -6.4, "upper_mark_eV": -2.6}, "Sn 5s": {"electrons_per_atom": 1.6, "centre_eV": -7.59, "lower_mark_eV": -10.2, "upper_mark_eV": -1.3}, "Sn 5p": {"electrons_per_atom": 2.8, "centre_eV": -4.47, "lower_mark_eV": -7.4, "upper_mark_eV": -0.7}}, "states_at_the_fermi_level_per_eV_per_atom": 0.32, "mean_states_per_eV_per_atom_in_ranges_from_the_fermi_level": {"−1.5 to 0 eV": 0.41, "−0.3 to 0 eV": 0.33, "0 to 0.3 eV": 0.33, "0 to 1.5 eV": 0.32}, "shares_at_the_fermi_level_percent": {"Sn 5p": 24, "Au 5d": 20, "Pd 4d": 17, "Sn 5s": 5, "the rest": 35}, "states_at_the_fermi_level_per_eV_per_atom_of_its_element": {"Pd 4d": 0.33, "Au 5d": 0.096, "Sn 5s": 0.088, "Sn 5p": 0.46}}, "structure": {"cell": {"a": 9.561, "b": 4.24, "c": 5.645, "beta": 110.64}, "sites": [["Pd", "2a", 0, 0, 0], ["Au", "4i", 0.3333, 0, 0.1627], ["Au", "4i", 0.3339, 0, 0.6707], ["Sn", "2c", 0, 0, 0.5]], "relaxed_in": "r²SCAN", "starting_structure": "a calculated one from the Alexandria database"}, "ground_state": {"method": "r²SCAN", "program": "our DFT code", "energy_above_hull_meV_per_atom": 70, "magnetic_order": "none"}, "notes_on_the_results": {"notes": ["Within 1.5 eV of the Fermi level the density of states, per eV and atom and averaged over about 0.1 eV, is highest (0.81) at the lower end of that range. Within 1.5 eV of the Fermi level it is lowest (0.27) at −0.40 eV."]}, "run_times": {"this_property": ["Our DFT code, r²SCAN single point with density of states (6 atoms, 567 k-points, 3,757-point k-mesh for the density of states): 40 s on 16 vCPUs (AMD EPYC)."]}}